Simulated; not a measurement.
{"fragment": "cyclo[CH2CH2CH2CHCHCH]", "formula": "C6H9", "face": "tetragonal MoSi₂(110)", "about": "Part of a network of reactions for the thermal atomic layer deposition of MoSi2 on itself. The slab was cut from the crystal at rev-vdW-DF2's lattice (a = 3.215, c = 7.867 Å), and is 6.8 Å thick, with its lowest 50% of atoms held and Mo and Si outermost. In rev-vdW-DF2 its surface energy is 8% above that of the lowest face that was tried, (112), at chemical potentials midway between those of the film's equilibria with its two neighbouring solids. In rev-vdW-DF2's tests of this slab with Cl, CO and an adatom, a finer k-mesh than the energies' moved an energy of adsorption by up to 0.005 eV (0.2%), a wider cell (where the site was the same) by 0.007 eV (0.3%), and more held layers by 0.04 eV (2.1%), where the percentages are of those energies' mean size. The film is taken to be this form of the crystal, though it may grow in another, or be amorphous.", "method": "Plane-wave PAW DFT. rev-vdW-DF2 made the structures and vibrations, from starts that learned potentials proposed, and r²SCAN+rVV10, optB88-vdW and RPBE are single points on those structures. optB88-vdW is close kin to rev-vdW-DF2, so their agreement shows little, and RPBE has no dispersion, so it binds large fragments too weakly. A star marks what is adsorbed. Each fragment is alone in its cell on a clean face, where a film that grows is crowded and rough. Energies are electronic, with no zero-point energy unless they say so. The slab is Mo28Si56, with its lowest 42 atoms held, in a cell of 1.25 nm² by 25 Å, with a dipole correction. Its k-mesh is 2×2 shifted for structures and 3×3 for energies, which are extrapolated from a Gaussian smearing of 0.2 eV. Each energy had a search for lower electronic states. rev-vdW-DF2's also tested for a magnet, and the other methods have spin only where it found one. Free molecules and solids were relaxed in rev-vdW-DF2 too, in cells and meshes of their own, and each method has one cutoff for them and the slab. Atoms count as bonded within 1.22 times the sum of their covalent radii plus 0.1 Å, and hollows of different stacking aren't told apart. Wavenumbers are with the slab held still, so by the reduced mass the stretch of a bond to one of its atoms is too low, by up to about half where that atom is much the lighter.", "search": "The learned potential PET-MAD relaxed 112 starts, which were made by docking it at random sites. It then tried 96 changes to the lowest. Another learned potential relaxed 144 more starts. DFT relaxed 5 of the proposed structures.", "known_errors": ["Against 9 binding energies of H, O and small molecules on Ru, Rh and Ir, derived from measurements, the mean absolute error was 0.33 eV (29% of the mean size) in rev-vdW-DF2, 0.49 (43%) in r²SCAN+rVV10, 0.33 (29%) in optB88-vdW and 0.29 (25%) in RPBE. In rev-vdW-DF2, all of them were too strong. RPBE's error is mostly that of NH₃ and two alkanes, which it binds too weakly or not at all. In rev-vdW-DF2, 7 differences between them of over 0.2 eV (0.61 on average) were 25% off, and 100% had the right sign. So rev-vdW-DF2 missed our pass mark (0.2 eV and 25%, with differences under 50% off and 85% right in sign). Trends between faces are barely tested. No measured case had a halogen, a precursor or a large ligand, or was on Mo or a compound.", "A random 75 early fragments were searched again, about three times as hard and from another seed. In rev-vdW-DF2 that found a state over 0.1 eV lower (3% of a mean formation energy) in 6 of them, by at most 0.8 eV. The larger ones among them had had about 50 to 65 starts on PET-MAD, where later ones have 112."], "first_starts_that_became_something_else_on_PET-MAD": {"[CH]1[CH]2[CH2][CH2][CH2][CH]12*": 9}, "formation_energy_eV": {"reaction": "6 CH4(g) → cyclo[CH2CH2CH2CHCHCH]* + 7.5 H2(g)", "rev-vdW-DF2": 4.44, "r²SCAN+rVV10": 5.12, "optB88-vdW": 4.53, "RPBE": 6.71, "range": "2.27 eV, 44% of their mean size (0.68 eV without RPBE)", "signs": "agree"}, "in_rev-vdW-DF2": {"bonded": "C to 1 Mo and 1 Si (×2); C to 1 Mo; H to 1 Mo", "bonds_to_the_slab_Å": {"C1–Si(s)": [2.13], "C1–Mo(s)": [2.42], "C3–Mo(s)": [2.23], "C14–Si(s)": [1.96], "C14–Mo(s)": [2.65], "H15–Mo(s)": [2.05]}, "own_bonds_Å": {"C1–C3": 1.49, "C3–C5": 1.53, "C5–C8": 1.53, "C8–C11": 1.53, "C1–C14": 1.52, "C11–C14": 1.53, "C14–H15": 1.16}, "bader_charge_e": -1.27, "bader_charges_e": {"C1": -0.48, "C3": -0.21, "C5": 0.05, "C8": 0.04, "C11": 0.05, "C14": -0.59}, "work_function_eV": {"clean": 4.45, "with_it": 4.04}, "d_band_centre_of_the_bonded_atoms_when_clean_eV": -0.11, "largest_move_of_a_slab_atom_Å": 0.18, "wavenumbers_cm-1": "69 104 158 198 265 305 339 423 455 495 543 629 734 805 840 864 887 909 968 994 1034 1046 1085 1123 1141 1181 1203 1243 1269 1294 1317 1338 1356 1417 1418 1430 2291 2778 2864 2877 2890 2934 2938 2960 2982", "poses_and_their_eV_above_it_on_the_structures_mesh": [["C to 1 Mo and 1 Si (×2); C to 1 Mo; H to 1 Mo", 0.0], ["C to 1 Mo and 1 Si (×2); H to 1 Mo; C to 1 Mo", 0.04], ["C to 1 Mo (×2); C to 1 Si", 0.18], ["C to 1 Mo (×3)", 0.28]], "structure_Å": "C1 0.00 0.00 1.74; H2 0.92 -0.46 2.17; C3 -0.17 1.41 2.20; H4 0.79 1.83 2.54; C5 -1.25 1.69 3.24; H6 -1.56 2.75 3.18; H7 -0.79 1.57 4.24; C8 -2.49 0.78 3.19; H9 -3.17 1.10 2.37; H10 -3.07 0.91 4.12; C11 -2.14 -0.69 2.98; H12 -1.60 -1.08 3.87; H13 -3.06 -1.29 2.87; C14 -1.25 -0.87 1.75; H15 -0.91 -1.98 1.80; Si(s) 0.78 -0.76 -0.08; Mo(s) -0.15 1.68 -0.01; Si(s) -2.03 -0.31 0.04; Mo(s) -1.05 -2.79 -0.07"}, "run_times": ["a search for a fragment's poses with the learned potential PET-MAD (99 atoms): 439 s on 16 vCPUs (Intel Xeon).", "relaxations with a learned potential, and not DFT (99 atoms): 29 s on one shared H100.", "rev-vdW-DF2 relaxation of a slab, 6 runs (84 to 99 atoms): 23 to 585 s each on 16 vCPUs (AMD EPYC, Intel Xeon).", "rev-vdW-DF2 single point on a slab, with a search for lower electronic states, 3 runs (84 to 99 atoms): 23 to 346 s each on 16 vCPUs (AMD EPYC, Intel Xeon).", "r²SCAN+rVV10 single point on a slab, with a search for lower electronic states, 2 runs (84 to 99 atoms): 89 to 170 s each on 16 vCPUs (AMD EPYC).", "optB88-vdW single point on a slab, with a search for lower electronic states, 2 runs (84 to 99 atoms): 34 to 158 s each on 16 vCPUs (AMD EPYC, Intel Xeon).", "RPBE single point on a slab, with a search for lower electronic states, 2 runs (84 to 99 atoms): 36 to 37 s each on 16 vCPUs (AMD EPYC).", "rev-vdW-DF2 force constants of an adsorbate by finite differences in the DFT code, 3 runs (99 atoms): 458 to 850 s each on 16 vCPUs (AMD EPYC, Intel Xeon)."]}